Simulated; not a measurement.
{"material": "amorphous SiO₂/largely crystalline HfO₂ with an oxide layer of 75% Gd and 25% Lu", "family": "dipole layers between amorphous silica and largely crystalline hafnia", "design": {"dopant": "Gd", "codopant": "Lu", "share": 25}, "added_cations_1e14_per_cm2": {"Gd": 5.44, "Lu": 1.81}, "method": "Learned potentials made this structure. NEP89 quenched the two films, and PET-MAD relaxed them, and then, with every mass set to 25 u, melted the middle of the stack at 5000 K, held it at 3200 K for 4.5 ps, cooled it to 1400 K in 9 ps and then to 100 K, and relaxed it. r²SCAN in VASP at 420 eV (PAW, Γ point, dipole correction) then relaxed it for up to 12 steps, towards 0.12 eV/Å. Atoms tagged 0 stayed where the potentials put them, and those tagged 2 moved as one body. A threshold shift is the vacuum step of a blank, which is the same stack with a layer of HfO₂, less this stack's. The learned potential is poor for open 4f shells, so it melted Y in place of Gd, and only the DFT relaxation tells the two apart. There Gd is trivalent, with its 4f electrons held in the core, so their levels are left out of the gap. Our DFT code has no PAW file of Eu, Gd or Yb with 4f in the core, so VASP calculated these cells. The undoped ones are our DFT code's.", "check_against_measurements": "This method missed its check: for six elements, differences between mean shifts were 0.32 V off, where 0.25 was allowed and predicting no change gives 0.44. That supports a large change's direction, and not its size. The other quantities are unchecked. Measured with Gd alone, in other stacks: about −0.35 V from a cap of unknown dose, though +0.11 V without the gate's silicon overlayer (Caraveo-Frescas et al., Applied Physics Letters, 2012). No measured shift was compared for Lu.", "limits": "There is no silicon channel, gate metal or fixed charge, and the layer was put at the interface by hand. The potentials have no explicit long-range electrostatics. PET-MAD's energies favour large dipoles more than r²SCAN's do, so it probably exaggerates differences between layers. The slab's free faces can set its gap. The melt's height is fixed by an assumed volume for each oxide, which the added thickness mostly repeats.", "note": "This is one small glass. Its step scatters from glass to glass by 0.6 to 1.2 V, depending on the layer, so only the mean of many is a prediction. A state's shares are of its weight inside VASP's PAW spheres, and another division would give other shares.", "zero_of_the_shifts": "The blank only adds HfO₂ to HfO₂, which should shift nothing, yet its vacuum step lies 0.26 ± 0.05 V from that of the stack with no layer, for an unknown cause. So the zero of these shifts is unsure by about that much, and those from the blank were mostly more negative than the measured ones.", "threshold_shift_of_all_cells_V": {"mean": -0.464, "standard_error": 0.085, "cells": 128, "mean_from_the_stack_with_no_layer": -0.2}, "r2SCAN": {"vacuum_step_hafnia_less_silica_eV": -1.513, "slab_gap_eV": 4.168, "highest_filled_state_shares": {"O": 0.91, "Si": 0.01, "Hf": 0.01, "Lu": 0.04, "Gd": 0.04}, "lowest_empty_state_shares": {"O": 0.15, "Si": 0.0, "Hf": 0.85, "Lu": 0.0, "Gd": 0.0}, "threshold_shift_V": 0.368, "largest_force_left_eV_per_angstrom": 0.318, "dopants": {"Gd": {"effective_coordination_number": 4.68, "oxygen_bond_angstrom": 2.27, "share_of_its_oxygens_on_Si": 0.38, "share_of_its_oxygens_on_Hf": 0.54}, "Lu": {"effective_coordination_number": 5.04, "oxygen_bond_angstrom": 2.172, "share_of_its_oxygens_on_Si": 0.36, "share_of_its_oxygens_on_Hf": 0.45}}, "Si_O_Si_bridges": 42, "oxygens_on_one_Si": 12, "O_O_bonds": 0}, "structure_from_the_learned_potentials": {"cell_angstrom": [10.5, 10.5, 29.0], "elements": "O O O O O O O O O Si O O Si Si O Si Si Si O O O O O O O Si O O O O O Si O O O O O O O O O O Si Si Si O Si O O O Si O O O Si Si O O Si Si Si O Si O Si Si O O Si O Si Si O Hf O O Hf Hf Hf O O Hf Hf O O O O Hf O O O O Hf Hf Hf Hf Hf O O O O Hf Hf O O O Hf O Hf O O O Hf Hf O O Hf O O Hf O Hf O O O Hf Hf O O O O O O Hf O O O O O O O O O O O Lu Gd O O O Gd O O O Gd O O Lu O Gd Gd Gd O O", "tags": "01101110110101000101001000100111001000011100110111111101000100000100111121112212122111121122111111222112222212221121222222121221111122122212111111111111111111111111", "positions_angstrom": [[2.528, 2.356, 7.677], [2.344, 7.286, 10.996], [8.984, 9.92, 10.746], [9.384, 2.866, 5.404], [3.087, 3.82, 11.513], [0.992, 2.193, 12.463], [5.699, 7.468, 14.582], [5.701, 1.542, 8.062], [5.323, 1.699, 10.556], [2.38, 8.247, 9.689], [9.777, 0.232, 5.674], [9.143, 3.237, 11.58], [1.121, 2.605, 8.451], [9.921, 2.635, 12.833], [4.651, 5.591, 5.134], [5.046, 5.304, 8.288], [5.757, 1.38, 6.449], [9.937, 9.203, 9.588], [10.267, 6.33, 7.49], [6.886, 4.759, 11.445], [6.161, 8.542, 7.792], [0.676, 4.146, 8.294], [1.706, 5.69, 18.124], [8.3, 8.687, 6.122], [2.06, 7.514, 8.275], [2.782, 2.344, 6.058], [5.487, 0.065, 12.728], [6.246, 7.569, 5.349], [6.214, 5.723, 7.257], [9.17, 7.757, 9.861], [1.062, 9.278, 9.846], [1.896, 7.358, 12.611], [2.756, 3.814, 5.37], [6.211, 10.37, 5.975], [7.516, 2.854, 9.644], [10.495, 1.789, 7.609], [9.468, 9.701, 8.128], [2.093, 6.323, 5.965], [4.251, 1.66, 5.836], [3.926, 8.858, 9.508], [1.46, 2.209, 9.982], [6.542, 8.471, 10.368], [6.706, 8.83, 6.295], [8.045, 3.649, 5.99], [5.804, 2.942, 14.568], [5.267, 4.54, 14.567], [3.29, 5.213, 5.953], [8.181, 7.946, 12.405], [3.207, 1.248, 11.958], [4.994, 6.573, 9.31], [4.866, 1.345, 12.056], [5.276, 3.976, 9.179], [9.39, 1.211, 13.377], [0.249, 7.143, 12.755], [1.117, 7.121, 7.004], [8.092, 4.046, 10.635], [1.428, 1.684, 5.409], [7.371, 4.934, 5.162], [9.78, 4.975, 8.256], [2.237, 2.48, 11.404], [6.162, 5.963, 5.651], [6.855, 2.518, 6.014], [9.676, 9.382, 6.557], [8.59, 4.231, 7.43], [10.389, 1.69, 5.978], [5.415, 8.169, 9.214], [3.717, 4.89, 7.483], [0.492, 8.458, 6.312], [8.09, 8.486, 10.895], [9.072, 5.024, 9.725], [5.975, 2.506, 9.336], [9.397, 7.706, 13.495], [3.544, 9.095, 23.866], [0.016, 4.586, 18.419], [0.088, 8.228, 20.109], [0.02, 0.511, 20.1], [1.795, 2.694, 23.436], [1.796, 7.943, 23.433], [5.478, 6.188, 15.962], [7.047, 6.654, 23.802], [6.678, 2.538, 19.179], [3.544, 5.279, 22.335], [5.295, 7.942, 23.434], [1.346, 3.212, 19.11], [4.968, 1.854, 15.39], [3.631, 9.937, 15.72], [7.025, 5.438, 20.221], [0.049, 0.029, 22.335], [3.763, 2.217, 18.749], [2.171, 8.851, 13.13], [0.043, 3.845, 23.859], [5.294, 9.409, 22.046], [1.985, 1.435, 19.685], [5.244, 1.106, 19.619], [5.282, 6.728, 19.686], [0.1, 9.545, 18.541], [7.224, 4.401, 18.487], [6.939, 7.977, 19.748], [0.046, 6.655, 23.802], [3.546, 1.405, 23.808], [1.796, 4.158, 22.044], [7.018, 9.244, 17.939], [1.814, 6.982, 19.71], [8.798, 9.413, 22.042], [1.797, 1.432, 21.854], [8.798, 6.684, 21.848], [8.795, 2.692, 23.428], [0.046, 9.096, 23.86], [8.611, 1.473, 19.597], [7.042, 3.843, 23.855], [5.292, 1.43, 21.848], [7.046, 1.403, 23.799], [8.807, 7.128, 19.798], [8.73, 4.685, 15.161], [5.295, 6.681, 21.85], [5.752, 7.707, 17.474], [5.294, 2.693, 23.429], [8.795, 4.162, 22.041], [8.801, 1.433, 21.846], [0.045, 5.278, 22.334], [1.798, 6.68, 21.85], [7.046, 0.027, 22.333], [8.934, 8.442, 18.152], [3.545, 3.846, 23.861], [2.69, 3.652, 16.327], [7.044, 5.278, 22.333], [3.545, 0.028, 22.339], [9.748, 9.139, 14.213], [3.52, 0.229, 20.308], [3.49, 5.478, 20.217], [8.79, 5.759, 18.381], [1.718, 0.367, 18.033], [1.798, 9.407, 22.042], [8.797, 7.945, 23.43], [5.277, 10.267, 18.181], [3.545, 6.653, 23.805], [0.046, 1.404, 23.805], [5.293, 4.16, 22.039], [3.663, 7.904, 19.518], [7.046, 9.094, 23.859], [8.999, 0.478, 17.889], [10.303, 4.72, 16.383], [7.226, 9.862, 16.007], [0.078, 5.635, 20.205], [10.044, 3.77, 13.963], [0.886, 10.475, 13.392], [2.803, 1.403, 16.214], [7.432, 2.935, 14.814], [0.859, 0.772, 15.292], [7.129, 0.161, 20.1], [9.033, 0.508, 15.411], [5.349, 2.697, 12.935], [8.874, 6.517, 14.473], [5.294, 5.188, 18.252], [1.904, 5.39, 15.47], [9.019, 3.22, 18.722], [1.483, 8.23, 17.998], [3.314, 4.257, 18.333], [3.546, 6.545, 16.343], [3.553, 8.662, 17.405], [5.452, 9.636, 14.635], [4.815, 4.862, 12.293], [7.181, 4.987, 16.506], [2.648, 6.139, 13.4]]}, "structure_after_r2SCAN": {"cell_angstrom": [10.5, 10.5, 29.0], "elements": "O O O O O O O O O Si O O Si Si O Si Si Si O O O O O O O Si O O O O O Si O O O O O O O O O O Si Si Si O Si O O O Si O O O Si Si O O Si Si Si O Si O Si Si O O Si O Si Si O Hf O O Hf Hf Hf O O Hf Hf O O O O Hf O O O O Hf Hf Hf Hf Hf O O O O Hf Hf O O O Hf O Hf O O O Hf Hf O O Hf O O Hf O Hf O O O Hf Hf O O O O O O Hf O O O O O O O O O O O Lu Gd O O O Gd O O O Gd O O Lu O Gd Gd Gd O O", "tags": "01101110110101000101001000100111001000011100110111111101000100000100111121112212122111121122111111222112222212221121222222121221111122122212111111111111111111111111", "positions_angstrom": [[2.528, 2.356, 7.677], [2.343, 7.27, 10.926], [8.969, 9.973, 10.719], [9.384, 2.866, 5.404], [3.069, 3.851, 11.452], [1.006, 2.273, 12.452], [5.629, 7.425, 14.43], [5.701, 1.542, 8.062], [5.249, 1.717, 10.493], [2.383, 8.277, 9.659], [9.777, 0.232, 5.674], [9.167, 3.248, 11.474], [1.121, 2.605, 8.451], [9.927, 2.702, 12.754], [4.651, 5.591, 5.134], [5.046, 5.304, 8.288], [5.757, 1.38, 6.449], [9.941, 9.231, 9.591], [10.267, 6.33, 7.49], [6.9, 4.796, 11.425], [6.161, 8.542, 7.792], [0.676, 4.146, 8.294], [1.584, 5.718, 17.927], [8.3, 8.687, 6.122], [2.06, 7.514, 8.275], [2.782, 2.344, 6.058], [5.486, 0.09, 12.612], [6.246, 7.569, 5.349], [6.214, 5.723, 7.257], [9.18, 7.786, 9.885], [1.067, 9.304, 9.834], [1.869, 7.396, 12.517], [2.756, 3.814, 5.37], [6.211, 10.37, 5.975], [7.496, 2.873, 9.625], [10.495, 1.789, 7.609], [9.468, 9.701, 8.128], [2.093, 6.323, 5.965], [4.251, 1.66, 5.836], [3.926, 8.885, 9.477], [1.445, 2.186, 9.973], [6.534, 8.502, 10.356], [6.706, 8.83, 6.295], [8.045, 3.649, 5.99], [5.776, 3.0, 14.462], [5.218, 4.58, 14.462], [3.29, 5.213, 5.953], [8.164, 8.033, 12.401], [3.181, 1.28, 11.954], [4.99, 6.586, 9.303], [4.84, 1.382, 11.999], [5.269, 3.993, 9.187], [9.413, 1.265, 13.274], [0.226, 7.173, 12.68], [1.117, 7.121, 7.004], [8.083, 4.077, 10.596], [1.428, 1.684, 5.409], [7.371, 4.934, 5.162], [9.78, 4.975, 8.256], [2.228, 2.511, 11.373], [6.162, 5.963, 5.651], [6.855, 2.518, 6.014], [9.676, 9.382, 6.557], [8.59, 4.231, 7.43], [10.389, 1.69, 5.978], [5.41, 8.186, 9.205], [3.717, 4.89, 7.483], [0.492, 8.458, 6.312], [8.08, 8.542, 10.878], [9.054, 5.07, 9.703], [5.961, 2.521, 9.318], [9.407, 7.771, 13.451], [3.452, 9.171, 23.645], [-0.09, 4.615, 18.279], [0.004, 8.289, 19.928], [-0.061, 0.561, 19.927], [1.703, 2.77, 23.215], [1.703, 8.019, 23.213], [5.37, 6.195, 15.842], [6.955, 6.73, 23.582], [6.586, 2.564, 18.924], [3.452, 5.355, 22.114], [5.203, 8.018, 23.214], [1.263, 3.24, 18.886], [4.972, 1.94, 15.336], [3.564, 10.001, 15.488], [6.896, 5.488, 20.025], [-0.044, 0.106, 22.114], [3.652, 2.27, 18.518], [2.111, 8.914, 12.974], [-0.049, 3.921, 23.638], [5.202, 9.486, 21.825], [1.893, 1.48, 19.496], [5.147, 1.172, 19.392], [5.165, 6.784, 19.481], [0.016, 9.599, 18.38], [7.124, 4.453, 18.319], [6.828, 8.008, 19.574], [-0.046, 6.731, 23.581], [3.454, 1.481, 23.587], [1.704, 4.234, 21.823], [6.87, 9.271, 17.823], [1.704, 7.026, 19.503], [8.705, 9.489, 21.821], [1.705, 1.508, 21.633], [8.706, 6.76, 21.627], [8.703, 2.768, 23.208], [-0.046, 9.173, 23.639], [8.517, 1.525, 19.41], [6.95, 3.919, 23.634], [5.2, 1.506, 21.627], [6.954, 1.479, 23.578], [8.717, 7.2, 19.6], [8.652, 4.742, 15.026], [5.203, 6.757, 21.63], [5.629, 7.753, 17.324], [5.201, 2.769, 23.208], [8.702, 4.238, 21.82], [8.708, 1.51, 21.625], [-0.048, 5.354, 22.113], [1.706, 6.756, 21.63], [6.953, 0.103, 22.112], [8.809, 8.561, 18.024], [3.453, 3.922, 23.641], [2.638, 3.738, 16.145], [6.952, 5.355, 22.113], [3.453, 0.104, 22.119], [9.795, 9.196, 14.161], [3.441, 0.316, 20.107], [3.388, 5.524, 20.005], [8.694, 5.826, 18.213], [1.678, 0.336, 17.902], [1.706, 9.483, 21.821], [8.704, 8.021, 23.21], [5.149, 10.337, 17.966], [3.453, 6.73, 23.585], [-0.047, 1.48, 23.585], [5.2, 4.236, 21.819], [3.535, 7.945, 19.336], [6.954, 9.171, 23.638], [9.019, 0.602, 17.724], [10.155, 4.658, 16.285], [7.176, 9.862, 15.921], [-0.014, 5.704, 20.02], [10.006, 3.885, 13.839], [0.907, 10.558, 13.369], [2.812, 1.478, 16.138], [7.411, 3.01, 14.666], [0.816, 0.853, 15.237], [7.022, 0.209, 19.869], [8.965, 0.582, 15.308], [5.313, 2.738, 12.853], [8.899, 6.597, 14.448], [5.191, 5.246, 18.057], [1.756, 5.444, 15.318], [8.908, 3.32, 18.698], [1.319, 8.228, 17.794], [3.213, 4.321, 18.133], [3.446, 6.58, 16.206], [3.395, 8.703, 17.189], [5.435, 9.612, 14.498], [4.768, 4.98, 12.213], [7.103, 5.04, 16.358], [2.628, 6.195, 13.309]]}, "run_times": ["melt and quench of 2 cells with the learned potential PET-MAD, 64 runs (164 atoms): 1,991 to 5,593 s each on 4 vCPUs (AMD EPYC, Intel Xeon).", "r²SCAN relaxation in VASP, 128 runs (164 atoms): 2,190 to 6,919 s each on 16 vCPUs (AMD EPYC, Intel Xeon).", "a step, with no result as it stopped with an error, 8 runs: 3,705 to 4,633 s each on 16 vCPUs (AMD EPYC, Intel Xeon)."]}